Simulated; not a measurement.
{"formula": "Mg2Zn3SeS4", "space_group": "I-4m2", "property": "doping limits", "method": {"name": "r²SCAN supercells of the charged native defects, at one k-point, corrected for their size, and set against HSE06's band edges", "program": "VASP 6.6.1, with our DFT code for the band edges and the permittivity, and pydefect 0.10.1 for the correction", "known_error": "Where two crystals' limits differed by 0.75 eV or more, the one with the lower value had reached the higher measured carrier density in 26 of 26 p-type pairs, mostly against three oxides, and 36 of 47 n-type ones, and in wide gaps the limits can be too hopeful by 0.7 eV or more."}, "notes": ["A limit is the Fermi level at which the first of these native defects costs nothing, and says nothing of whether a dopant dissolves or is shallow.", "The remaining notes are on the crystal's structure and ground state.", "The gap in r²SCAN is typically 20 to 30% too narrow, by our tests."], "structure": {"cell": {"a": 3.917, "c": 27.898}, "sites": [["Mg", "4e", 0, 0, 0.1925], ["Zn", "2a", 0, 0, 0], ["Zn", "4e", 0, 0, 0.4066], ["Se", "2c", 0, 0.5, 0.25], ["S", "4f", 0, 0.5, 0.0467], ["S", "4f", 0, 0.5, 0.6403]], "relaxed_in": "r²SCAN", "starting_structure": "a calculated one, made by putting other elements into a structure from the Materials Project or the Crystallography Open Database and relaxing it with the learned potential PET-OMat"}, "values": {"host_band_gap_eV": 3.53, "p_type_limit_above_valence_band_eV": 0.08, "n_type_limit_below_conduction_band_eV": 0.08, "growth_for_these_limits": "the best for each doping"}, "ground_state": {"method": "r²SCAN", "program": "our DFT code", "energy_above_hull_meV_per_atom": 41, "magnetic_order": "none"}, "notes_on_the_results": {"notes": ["The limits are from vacancies of Mg, Zn, Se and S; interstitial Mg, Zn, Se and S; the antisites S on Mg, S on Zn, Se on Mg, Se on Zn, Mg on S, Mg on Se, Zn on S and Zn on Se. Net charges are in brackets, with any spin. With its electrons paired, each is taken at its usual charges, or, if it has none, at growing charges of both signs, up to one that is too great for it, and beyond 4 only as far as its ions' full charges lead. Unpaired electrons are tried where one of those states has a level for them. A listed state needn't be the defect's stable one anywhere in the gap, and at a high charge may include carriers that the host traps beside it. The supercell has 90 atoms, and its images lie 11.7 Å apart. There, at one mean-value k-point, away from Γ, VASP relaxed 125 defect structures with PBEsol, and then, with r²SCAN, each defect's best at each charge that it held. A relaxation stops, often at its first step in the second functional, once it is predicted to gain under 4 meV more in the first or 8 meV in the second, and that gain is counted. One that runs out of steps may have up to 50 meV left. The size correction (after Kumagai and Oba) uses a static permittivity of 7.5 to 7.9 by axis.", "Aligned by the mean electrostatic potential, HSE06's valence-band top lies 0.45 eV below r²SCAN's, and its conduction-band bottom 0.12 eV above r²SCAN's, whose gap is 2.96 eV with the supercell's settings. The chemical potentials are bounded by the crystal's competing phases, calculated in our DFT code with r²SCAN at 0 K. Any lower form of its own formula is ignored. These energies put the crystal 41 meV per atom above its competing phases of other formulas, so it is taken as level with them, which narrows the chemical potentials' range or fixes them.", "p-type limit: 0.08 eV, counted from the valence-band top into the gap. With the Fermi level there, interstitial Mg (2+) costs nothing. The mean of this limit and that from DD-RSH-CAM's edge is too near zero to tell whether p-type doping is hindered. This is with chemical potentials, counted from the elements at 0 K, of −3.09 eV for Mg, −1.70 eV for Zn, 0.00 eV for Se and −0.26 eV for S, in equilibrium with elemental Se, solid MgS from the Materials Project, solid ZnS from the Materials Project and solid ZnSe from the Materials Project.", "In that growth, with the Fermi level at the valence-band top, the formation energies, in the order in which the donors would pin it, are −0.16 eV for interstitial Mg (2+), −0.15 eV for interstitial Zn (2+), −0.02 eV for the S vacancy (2+), 0.25 eV for Se on Mg (2+), 0.63 eV for Se on Zn (2+), 0.69 eV for the Se vacancy (2+), 1.90 eV for Zn on S (4+), 2.14 eV for Mg on Se (4+), 2.20 eV for Mg on S (4+), 1.20 eV for S on Mg (2+), 2.56 eV for Zn on Se (4+), 2.19 eV for Zn on S (3+, spin 1/2), 0.76 eV for Se on Mg (+, spin 1/2), 1.69 eV for S on Zn (2+), 2.77 eV for Mg on S (3+, spin 1/2), 2.81 eV for Zn on Se (3+, spin 1/2), 2.96 eV for Mg on Se (3+, spin 1/2), 1.13 eV for Se on Zn (+, spin 1/2), 2.32 eV for Zn on S (2+), 1.47 eV for S on Mg (+, spin 1/2), 3.04 eV for Zn on Se (2+), 1.75 eV for S on Zn (+, spin 1/2), 3.56 eV for Mg on S (2+), 3.81 eV for Mg on Se (2+), 2.28 eV for the S vacancy (+, spin 1/2), 2.44 eV for the Se vacancy (+, spin 1/2), 2.77 eV for interstitial Zn (+, spin 1/2), 4.24 eV for Zn on S (+, spin 1/2), 5.15 eV for Zn on Se (+, spin 1/2), 5.80 eV for Mg on S (+, spin 1/2) and 6.36 eV for Mg on Se (+, spin 1/2). Interstitial Mg (2+) has 4 S at 2.35 Å and 1 Zn at 2.86 Å.", "n-type limit: 0.08 eV, counted from the conduction-band bottom into the gap. With the Fermi level there, the Mg vacancy (2−) costs nothing. The mean of this limit and that from DD-RSH-CAM's edge is too near zero to tell whether n-type doping is hindered. This is with chemical potentials, counted from the elements at 0 K, of −1.39 eV for Mg, 0.00 eV for Zn, −1.70 eV for Se and −1.96 eV for S, in equilibrium with elemental Zn, solid MgS from the Materials Project, solid ZnS from the Materials Project and solid ZnSe from the Materials Project.", "In that growth, with the Fermi level at the conduction-band bottom, the formation energies, in the order in which the acceptors would pin it, are −0.17 eV for the Mg vacancy (2−), −0.04 eV for the Zn vacancy (2−), 1.47 eV for the S vacancy (2−), 5.03 eV for Zn on S (4−), 2.64 eV for Zn on S (2−), 2.74 eV for interstitial S (2−), 2.98 eV for Se on Mg (2−), 6.05 eV for Mg on S (4−), 3.17 eV for S on Mg (2−), 3.24 eV for the Se vacancy (2−), 6.50 eV for Zn on Se (4−), 1.65 eV for the Mg vacancy (−, spin 1/2), 5.01 eV for Zn on Se (3−, spin 1/2), 5.06 eV for Mg on S (3−, spin 1/2), 1.84 eV for the S vacancy (−, spin 1/2), 3.74 eV for interstitial Se (2−), 4.10 eV for Mg on S (2−), 4.14 eV for Zn on Se (2−), 2.08 eV for the Zn vacancy (−, spin 1/2), 2.29 eV for the Se vacancy (−, spin 1/2), 2.39 eV for Zn on S (−, spin 1/2), 3.28 eV for interstitial S (−, spin 1/2), 3.58 eV for Zn on Se (−, spin 1/2), 3.96 eV for Se on Mg (−, spin 1/2), 3.98 eV for interstitial Se (−, spin 1/2), 4.26 eV for Mg on S (−, spin 1/2) and 4.43 eV for S on Mg (−, spin 1/2). Where a defect costs more at a greater charge, by these energies it never takes that charge with the Fermi level in the gap. Around the Mg vacancy (2−), its 2 nearest S (at first 2.44 Å away) move about 0.05 Å inwards, and its 2 nearest Se (at first 2.53 Å away) move about 0.1 Å inwards.", "HSE06 often falls short in a gap this wide. DD-RSH-CAM, a hybrid whose exact exchange follows the crystal's screening in r²SCAN, puts the band edges 4.3 eV apart, by our DFT code and without spin–orbit coupling. With its edges in place of HSE06's, the same defects would give a p-type limit of 0.49 eV and an n-type limit of 0.40 eV. In our tests on four oxides and nitrides, published n-type limits lay within about 0.2 eV of DD-RSH-CAM's, and three p-type ones between the two hybrids'.", "S on Mg (4+), S on Mg (3+), S on Zn (4+), S on Zn (3+), Se on Mg (4+), Se on Mg (3+), Se on Zn (4+) and Se on Zn (3+) are left out, since each doesn't hold that charge here, and takes electrons from the valence band or from distant atoms. S on Mg (4−), S on Mg (3−), Se on Mg (4−), Se on Mg (3−), Mg on Se (2−), Mg on Se (−) and Zn on S (3−) are left out, since each doesn't hold that charge here, and gives electrons to the conduction band or to distant atoms. Whether a defect holds a charge was tested only in PBEsol or r²SCAN, so a state that is left out might be held with the Fermi level between r²SCAN's band edge and HSE06's. Both limits lie beyond r²SCAN's own band edges, so such a state could pin the Fermi level sooner. A hole or an electron in a wide orbital that is made of a band's own states is taken to move with that band's edge from r²SCAN to HSE06. The formation energies above include that change, which is 0.25 eV for the Se vacancy (2−)."]}, "run_times": {"this_property": ["Our DFT code, r²SCAN single point (10 atoms, 49 k-points): 7 s on 4 vCPUs (AMD EPYC).", "Our DFT code, HSE06 single point with band energies (10 atoms, 49 k-points, bands at 2 k-points): 62 s on 16 vCPUs (AMD EPYC).", "Our DFT code, r²SCAN single point with band energies (10 atoms, 144 k-points, bands at 4 k-points): 10 s on 4 vCPUs (AMD EPYC).", "Our DFT code, r²SCAN DFPT Γ-point phonons, permittivity and Born charges with their ground state (10 atoms, 81 k-points, further k-points of its own for the field's response): 51 s on 4 vCPUs (AMD EPYC 9R45).", "pydefect, finite-size charge corrections, 183 runs: 2 to 4 s each on 4 vCPUs, summing to 7.2 min.", "Our DFT code, r²SCAN DFPT permittivity and Born charges with their ground state (10 atoms, 81 k-points, further k-points of its own for the field's response): 20 s on 16 vCPUs (AMD EPYC).", "Our DFT code, RPA@r²SCAN dielectric matrix at one q-point with its ground state (10 atoms, 9 k-points, 893 empty bands, 150 eV screening cutoff): 32 s on 16 vCPUs (AMD EPYC).", "Our DFT code, DD-RSH-CAM single point (10 atoms, 49 k-points): 41 s on 16 vCPUs (AMD EPYC).", "Our DFT code, DD-RSH-CAM's screened stand-in single point with band energies (10 atoms, 49 k-points, bands at 2 k-points): 58 s on 16 vCPUs (AMD EPYC).", "Its runs, timed or not, include those on the perfect crystal, and any on an element, but not those behind its hull of competing phases."]}}